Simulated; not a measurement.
{"material": "amorphous SiO₂/largely crystalline HfO₂ with an oxide layer of 50% Gd and 50% Zr", "family": "dipole layers between amorphous silica and largely crystalline hafnia", "design": {"dopant": "Gd", "codopant": "Zr", "share": 50}, "added_cations_1e14_per_cm2": {"Gd": 3.63, "Zr": 3.63}, "method": "Learned potentials made this structure. NEP89 quenched the two films, and PET-MAD relaxed them, and then, with every mass set to 25 u, melted the middle of the stack at 5000 K, held it at 3200 K for 4.5 ps, cooled it to 1400 K in 9 ps and then to 100 K, and relaxed it. r²SCAN in VASP at 420 eV (PAW, Γ point, dipole correction) then relaxed it for up to 12 steps, towards 0.12 eV/Å. Atoms tagged 0 stayed where the potentials put them, and those tagged 2 moved as one body. A threshold shift is the vacuum step of a blank, which is the same stack with a layer of HfO₂, less this stack's. The learned potential is poor for open 4f shells, so it melted Y in place of Gd, and only the DFT relaxation tells the two apart. There Gd is trivalent, with its 4f electrons held in the core, so their levels are left out of the gap. Our DFT code has no PAW file of Eu, Gd or Yb with 4f in the core, so VASP calculated these cells. The undoped ones are our DFT code's.", "check_against_measurements": "This method missed its check: for six elements, differences between mean shifts were 0.32 V off, where 0.25 was allowed and predicting no change gives 0.44. That supports a large change's direction, and not its size. The other quantities are unchecked. Measured with Gd alone, in other stacks: about −0.35 V from a cap of unknown dose, though +0.11 V without the gate's silicon overlayer (Caraveo-Frescas et al., Applied Physics Letters, 2012). No measured shift was compared for Zr.", "limits": "There is no silicon channel, gate metal or fixed charge, and the layer was put at the interface by hand. The potentials have no explicit long-range electrostatics. PET-MAD's energies favour large dipoles more than r²SCAN's do, so it probably exaggerates differences between layers. The slab's free faces can set its gap. The melt's height is fixed by an assumed volume for each oxide, which the added thickness mostly repeats.", "note": "This is one small glass. Its step scatters from glass to glass by 0.6 to 1.2 V, depending on the layer, so only the mean of many is a prediction. A state's shares are of its weight inside VASP's PAW spheres, and another division would give other shares.", "zero_of_the_shifts": "The blank only adds HfO₂ to HfO₂, which should shift nothing, yet its vacuum step lies 0.26 ± 0.05 V from that of the stack with no layer, for an unknown cause. So the zero of these shifts is unsure by about that much, and those from the blank were mostly more negative than the measured ones. This layer's mean shift is negative from the blank and positive from the stack with no layer, so the calculation doesn't show which way it moves a threshold.", "threshold_shift_of_all_cells_V": {"mean": -0.202, "standard_error": 0.063, "cells": 128, "mean_from_the_stack_with_no_layer": 0.063}, "r2SCAN": {"vacuum_step_hafnia_less_silica_eV": -0.808, "slab_gap_eV": 4.541, "highest_filled_state_shares": {"O": 0.95, "Si": 0.0, "Hf": 0.05, "Zr": 0.0, "Gd": 0.0}, "lowest_empty_state_shares": {"O": 0.14, "Si": 0.0, "Hf": 0.81, "Zr": 0.04, "Gd": 0.0}, "threshold_shift_V": -0.199, "largest_force_left_eV_per_angstrom": 0.082, "dopants": {"Gd": {"effective_coordination_number": 5.6, "oxygen_bond_angstrom": 2.306, "share_of_its_oxygens_on_Si": 0.47, "share_of_its_oxygens_on_Hf": 0.58}, "Zr": {"effective_coordination_number": 5.38, "oxygen_bond_angstrom": 2.073, "share_of_its_oxygens_on_Si": 0.4, "share_of_its_oxygens_on_Hf": 0.65}}, "Si_O_Si_bridges": 40, "oxygens_on_one_Si": 16, "O_O_bonds": 0}, "structure_from_the_learned_potentials": {"cell_angstrom": [10.5, 10.5, 29.0], "elements": "O Si O Si O O O O O O Si O Si O O O O Si O Si O O O Si O O Si O O O O Si Si Si O O Si O Si O O O O O O O Si Si Si O Si O Si Si O Si O O O O Si O Si Si O O O O O O Si O O Hf O O Hf Hf Hf Hf O Hf O O Hf O Hf Hf Hf Hf O Hf O O O Hf O O Hf Hf O O O O O O O O O O O Hf Hf O O O O O Hf O Hf Hf O Hf Hf O O O Hf O O O O O O O Hf O O O O O O O Zr Gd O Zr Zr Zr O O O O O O O O Gd O O O O Gd Gd O", "tags": "0111001110100100101001000110011000001110001100011101000001111011111110112112122221121222211112211221122221221212112122212112111222211211111212111111111111111111111111", "positions_angstrom": [[3.092, 1.121, 7.451], [1.503, 9.868, 11.155], [5.291, 6.282, 9.622], [6.071, 7.542, 10.364], [2.183, 6.984, 5.66], [3.866, 6.94, 7.7], [1.878, 2.283, 9.348], [0.033, 6.372, 10.375], [4.123, 7.563, 13.652], [9.058, 6.115, 8.369], [4.247, 8.812, 12.644], [5.565, 9.463, 7.293], [1.804, 0.98, 8.416], [0.539, 4.415, 8.731], [3.583, 2.873, 5.637], [0.832, 9.074, 6.298], [7.344, 1.954, 10.193], [8.568, 6.41, 6.859], [0.523, 8.604, 11.529], [7.041, 9.083, 7.854], [3.903, 4.361, 7.934], [1.018, 0.693, 11.94], [1.005, 6.893, 7.971], [4.42, 4.039, 6.42], [9.868, 6.897, 5.969], [7.182, 6.933, 11.34], [8.711, 3.324, 16.601], [9.535, 0.22, 5.29], [8.294, 2.97, 7.92], [1.66, 3.816, 16.091], [5.059, 8.411, 11.305], [8.001, 0.454, 5.823], [0.483, 0.132, 6.025], [3.167, 1.306, 5.846], [6.786, 10.088, 5.085], [8.024, 4.979, 6.236], [2.447, 5.142, 11.441], [6.223, 4.884, 13.107], [5.012, 3.86, 12.897], [7.524, 7.674, 7.1], [7.779, 2.079, 5.644], [0.487, 0.898, 7.472], [6.816, 8.652, 9.394], [1.76, 6.351, 12.278], [7.997, 10.326, 7.352], [5.934, 3.531, 6.626], [3.774, 6.914, 6.056], [8.363, 3.045, 9.547], [0.774, 3.304, 9.876], [9.167, 0.315, 14.649], [7.532, 3.424, 6.568], [5.547, 2.567, 12.0], [3.947, 5.738, 8.807], [5.308, 9.598, 5.696], [4.627, 8.132, 5.344], [0.841, 7.464, 6.447], [4.285, 0.281, 5.278], [8.075, 4.483, 10.224], [5.158, 1.364, 19.73], [1.772, 10.22, 9.554], [0.685, 2.645, 15.568], [4.343, 5.45, 5.592], [0.064, 5.952, 8.862], [7.086, 2.049, 11.805], [9.853, 2.551, 10.102], [9.598, 6.404, 12.706], [1.349, 3.926, 11.27], [2.8, 5.646, 9.935], [9.671, 3.225, 15.252], [1.712, 0.873, 5.213], [0.313, 6.998, 11.821], [4.265, 3.0, 14.079], [3.81, 3.169, 21.908], [9.532, 10.236, 16.518], [5.216, 8.184, 19.753], [9.01, 8.415, 23.863], [4.304, 7.057, 15.611], [10.307, 3.164, 23.491], [2.396, 8.417, 22.39], [5.059, 3.165, 23.493], [6.531, 10.165, 22.101], [4.219, 10.185, 16.392], [8.315, 1.766, 16.914], [9.06, 6.664, 21.905], [9.131, 10.322, 19.858], [9.01, 1.417, 23.863], [10.307, 6.664, 23.491], [10.308, 10.164, 23.492], [7.644, 1.414, 22.387], [4.039, 3.1, 19.681], [2.648, 8.446, 20.17], [6.527, 1.415, 18.004], [2.889, 9.558, 12.016], [9.059, 10.163, 21.906], [3.761, 8.417, 23.866], [9.199, 6.602, 19.816], [7.909, 6.783, 18.236], [3.761, 4.921, 23.867], [2.395, 4.918, 22.391], [6.71, 5.121, 18.176], [7.232, 3.2, 18.746], [0.951, 4.915, 23.913], [3.761, 1.418, 23.866], [9.011, 4.916, 23.864], [1.282, 6.666, 22.102], [2.666, 4.887, 20.252], [9.061, 3.165, 21.905], [6.204, 8.414, 23.911], [0.244, 7.024, 18.602], [6.532, 3.164, 22.102], [4.982, 2.861, 17.626], [5.058, 10.164, 23.492], [4.193, 9.957, 19.81], [10.313, 4.839, 20.059], [6.203, 1.414, 23.914], [4.767, 10.117, 13.516], [1.282, 3.165, 22.104], [1.282, 10.167, 22.103], [7.645, 4.914, 22.387], [8.016, 10.125, 18.178], [2.394, 1.416, 22.391], [3.9, 6.647, 19.766], [2.786, 6.622, 18.08], [7.644, 8.415, 22.388], [6.805, 8.396, 17.493], [5.066, 4.944, 19.412], [2.538, 3.002, 18.279], [3.81, 10.166, 21.907], [5.058, 6.664, 23.491], [6.531, 6.664, 22.1], [3.81, 6.668, 21.907], [5.951, 0.856, 16.025], [8.388, 8.459, 20.293], [0.953, 8.415, 23.915], [8.186, 3.11, 12.459], [5.44, 9.986, 18.06], [8.991, 3.272, 19.787], [7.79, 5.08, 20.186], [2.658, 1.364, 20.283], [0.953, 1.414, 23.915], [9.715, 3.815, 17.82], [6.203, 4.914, 23.913], [5.587, 8.717, 15.739], [4.036, 5.118, 15.687], [1.572, 8.391, 17.857], [1.247, 4.962, 18.427], [3.055, 8.471, 16.234], [1.442, 1.248, 18.651], [3.693, 3.261, 16.113], [7.969, 5.292, 12.061], [3.191, 1.185, 15.567], [8.053, 8.888, 16.015], [1.132, 2.124, 14.102], [7.496, 4.365, 16.433], [5.623, 6.677, 17.219], [10.351, 1.7, 19.744], [7.891, 1.358, 20.272], [0.42, 8.872, 16.346], [9.745, 1.553, 13.022], [0.56, 1.423, 16.676], [7.506, 0.683, 12.541], [2.904, 10.239, 18.129], [3.77, 4.566, 12.116], [6.948, 10.172, 14.474], [3.022, 1.2, 13.369], [0.252, 9.953, 18.65]]}, "structure_after_r2SCAN": {"cell_angstrom": [10.5, 10.5, 29.0], "elements": "O Si O Si O O O O O O Si O Si O O O O Si O Si O O O Si O O Si O O O O Si Si Si O O Si O Si O O O O O O O Si Si Si O Si O Si Si O Si O O O O Si O Si Si O O O O O O Si O O Hf O O Hf Hf Hf Hf O Hf O O Hf O Hf Hf Hf Hf O Hf O O O Hf O O Hf Hf O O O O O O O O O O O Hf Hf O O O O O Hf O Hf Hf O Hf Hf O O O Hf O O O O O O O Hf O O O O O O O Zr Gd O Zr Zr Zr O O O O O O O O Gd O O O O Gd Gd O", "tags": "0111001110100100101001000110011000001110001100011101000001111011111110112112122221121222211112211221122221221212112122212112111222211211111212111111111111111111111111", "positions_angstrom": [[3.092, 1.121, 7.451], [1.552, 9.848, 11.116], [5.271, 6.291, 9.643], [6.074, 7.548, 10.373], [2.183, 6.984, 5.66], [3.866, 6.94, 7.7], [1.866, 2.286, 9.342], [0.026, 6.358, 10.386], [4.122, 7.516, 13.722], [9.058, 6.115, 8.369], [4.227, 8.749, 12.708], [5.565, 9.463, 7.293], [1.804, 0.98, 8.416], [0.516, 4.411, 8.713], [3.583, 2.873, 5.637], [0.832, 9.074, 6.298], [7.295, 1.986, 10.113], [8.568, 6.41, 6.859], [0.528, 8.622, 11.481], [7.041, 9.083, 7.854], [3.903, 4.361, 7.934], [1.105, 0.71, 11.847], [1.005, 6.893, 7.971], [4.42, 4.039, 6.42], [9.868, 6.897, 5.969], [7.257, 6.935, 11.251], [8.857, 3.502, 16.357], [9.535, 0.22, 5.29], [8.294, 2.97, 7.92], [1.801, 3.988, 15.88], [5.117, 8.382, 11.397], [8.001, 0.454, 5.823], [0.483, 0.132, 6.025], [3.167, 1.306, 5.846], [6.786, 10.088, 5.085], [8.024, 4.979, 6.236], [2.425, 5.183, 11.391], [6.239, 4.946, 12.972], [5.028, 3.934, 12.764], [7.524, 7.674, 7.1], [7.779, 2.079, 5.644], [0.487, 0.898, 7.472], [6.784, 8.671, 9.392], [1.761, 6.375, 12.259], [7.997, 10.326, 7.352], [5.934, 3.531, 6.626], [3.774, 6.914, 6.056], [8.355, 3.062, 9.533], [0.762, 3.309, 9.861], [9.267, 0.37, 14.448], [7.532, 3.424, 6.568], [5.506, 2.579, 11.912], [3.947, 5.738, 8.807], [5.308, 9.598, 5.696], [4.627, 8.132, 5.344], [0.841, 7.464, 6.447], [4.285, 0.281, 5.278], [8.092, 4.511, 10.174], [5.434, 1.529, 19.514], [1.812, 10.201, 9.511], [0.823, 2.823, 15.355], [4.343, 5.45, 5.592], [0.061, 5.955, 8.865], [7.046, 2.053, 11.725], [9.842, 2.55, 10.117], [9.603, 6.468, 12.723], [1.327, 3.957, 11.245], [2.745, 5.687, 9.877], [9.807, 3.389, 14.996], [1.712, 0.873, 5.213], [0.313, 7.029, 11.82], [4.292, 3.128, 13.961], [4.138, 3.354, 21.626], [9.646, 10.378, 16.314], [5.539, 8.418, 19.473], [9.338, 8.6, 23.581], [4.349, 7.129, 15.749], [10.635, 3.349, 23.209], [2.724, 8.602, 22.108], [5.387, 3.35, 23.211], [6.859, 10.35, 21.819], [4.403, 10.314, 16.102], [8.463, 1.933, 16.632], [9.388, 6.849, 21.623], [9.374, 10.508, 19.608], [9.338, 1.602, 23.581], [10.635, 6.849, 23.209], [10.636, 10.349, 23.21], [7.972, 1.6, 22.105], [4.315, 3.237, 19.452], [2.978, 8.583, 19.891], [6.726, 1.562, 17.719], [2.922, 9.501, 11.981], [9.387, 10.348, 21.624], [4.089, 8.603, 23.584], [9.454, 6.771, 19.548], [8.122, 6.922, 18.014], [4.089, 5.106, 23.585], [2.723, 5.103, 22.109], [6.949, 5.242, 18.023], [7.474, 3.326, 18.512], [1.279, 5.1, 23.631], [4.089, 1.603, 23.584], [9.339, 5.101, 23.582], [1.61, 6.852, 21.82], [2.941, 5.147, 19.948], [9.389, 3.35, 21.623], [6.532, 8.599, 23.629], [0.495, 7.209, 18.355], [6.86, 3.349, 21.82], [5.213, 2.974, 17.417], [5.386, 10.349, 23.21], [4.431, 10.16, 19.545], [10.554, 5.013, 19.772], [6.531, 1.599, 23.632], [4.718, 10.074, 13.608], [1.61, 3.35, 21.822], [1.61, 10.352, 21.821], [7.973, 5.1, 22.106], [8.179, 10.333, 17.998], [2.722, 1.601, 22.11], [4.234, 6.817, 19.42], [3.077, 6.832, 17.682], [7.972, 8.6, 22.106], [6.935, 8.532, 17.462], [5.345, 5.03, 19.287], [2.798, 3.169, 18.038], [4.138, 10.351, 21.626], [5.386, 6.849, 23.209], [6.859, 6.849, 21.819], [4.138, 6.853, 21.625], [6.148, 0.923, 15.727], [8.641, 8.633, 20.018], [1.281, 8.6, 23.633], [8.124, 3.132, 12.381], [5.607, 10.21, 17.799], [9.244, 3.426, 19.522], [8.063, 5.234, 19.93], [2.929, 1.531, 20.013], [1.281, 1.599, 23.633], [9.892, 3.978, 17.555], [6.531, 5.099, 23.631], [5.737, 8.669, 15.716], [4.305, 5.192, 15.623], [1.756, 8.616, 17.576], [1.479, 5.134, 18.131], [3.144, 8.721, 15.981], [1.682, 1.42, 18.371], [3.833, 3.364, 15.984], [8.015, 5.312, 12.021], [3.309, 1.322, 15.423], [8.206, 8.986, 15.954], [1.257, 2.257, 13.906], [7.651, 4.558, 16.221], [5.683, 6.806, 17.38], [10.603, 1.882, 19.457], [8.192, 1.557, 20.051], [0.559, 9.068, 16.096], [9.828, 1.676, 12.863], [0.692, 1.604, 16.463], [7.492, 0.674, 12.393], [3.11, 10.418, 17.89], [3.793, 4.611, 11.965], [7.098, 10.056, 14.29], [3.127, 1.28, 13.207], [0.478, 10.126, 18.423]]}, "run_times": ["melt and quench of 2 cells with the learned potential PET-MAD, 64 runs (166 atoms): 2,068 to 4,930 s each on 4 vCPUs (AMD EPYC, Intel Xeon).", "r²SCAN relaxation in VASP, 128 runs (166 atoms): 1,004 to 11,550 s each on 16 vCPUs (AMD EPYC, Intel Xeon).", "HSE06 single point in VASP, 4 runs (166 atoms): 1,607 to 2,056 s each on 16 vCPUs (AMD EPYC, Intel Xeon)."]}